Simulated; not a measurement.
{"formula": "SrMg2Ag2Sn2", "space_group": "R-3m", "property": "electric field gradients and quadrupole couplings", "method": {"name": "r²SCAN", "program": "dft", "known_error": "In our tests on 74 crystals, 83 quadrupole couplings of various elements lay typically 10% from the measured ones, and within 25% four times in five, though small ones can be far off."}, "notes": ["The gradients are for atoms at rest. Vzz is the tensor's principal value of largest size. A coupling is the size of eQVzz/h, for the isotope's tabulated quadrupole moment Q (Stone, IAEA, INDC(NDS)-0833, 2021).", "Spin–orbit coupling is left out, which can move the gradients at and beside Sn. In our tests it moved some heavy elements' by next to nothing, and Bi's in Bi₂Se₃ by over half."], "caution": "Some of these results are doubtful; see the notes after them.", "values": {"sites": {"Sr": {"Vzz_1e21_V_per_m2": 0.18, "asymmetry": 0.0, "isotope": "87Sr", "quadrupole_coupling_size_MHz": 1.36, "highest_NQR_line_MHz": 0.227}, "Mg": {"Vzz_1e21_V_per_m2": 0.36, "asymmetry": 0.0, "Vzz_axis": "along c (towards a neighbouring Sn)", "isotope": "25Mg", "quadrupole_coupling_size_MHz": 1.71, "highest_NQR_line_MHz": 0.513}, "Ag": {"Vzz_1e21_V_per_m2": 7.47, "asymmetry": 0.0}, "Sn": {"Vzz_1e21_V_per_m2": -1.34, "asymmetry": 0.0}}}, "structure": {"cell": {"a": 4.727, "c": 26.407}, "sites": [["Sr", "3a", 0, 0, 0], ["Mg", "6c", 0, 0, 0.1379], ["Ag", "6c", 0, 0, 0.4398], ["Sn", "6c", 0, 0, 0.2525]], "relaxed_in": "r²SCAN", "starting_structure": "a calculated one from the Alexandria database"}, "ground_state": {"method": "r²SCAN", "program": "dft", "energy_above_hull_meV_per_atom": 8, "magnetic_order": "none"}, "notes_on_the_results": {"notes": ["At Sr, Ag and Sn, a coarser mesh of k-points may change the gradient by up to a quarter, or by 0.04 × 10²¹ V/m² where it is small."]}, "run_times": {"this_property": ["r²SCAN single point with electric field gradients (7 atoms, 2,916 k-points): 12 s on 16 vCPUs (AMD EPYC).", "r²SCAN single point with electric field gradients (7 atoms, 1,323 k-points): 19 s on 4 vCPUs (AMD EPYC).", "Together these used 4.5 vCPU-minutes."]}}